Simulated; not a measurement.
{"formula": "Ca2IrCu", "space_group": "P4/mmm", "property": "relaxed structure and formation energy", "method": {"name": "r²SCAN", "program": "our DFT code", "known_error": "On alloys and other crystals with few anions or none in our tests, it missed measured formation enthalpies by 0.05 eV per atom and volumes by 1.5% on average. Its competing phases and elements may have used any of our builds. Put on one zero, their energies agreed within 0.13 meV per atom in nine of ten, but about one magnetic run in fifty ended in another state."}, "notes": ["A learned potential took the relaxation's first steps, and DFT finished it. No distortion of lower symmetry was looked for, except any that an order of spins or orbitals brings, so the crystal may be unstable against one.", "The values with spin–orbit coupling rest on a further run, with no atom moved. All the others leave it out. In our tests on six compounds, our DFT code and VASP differed by 0.01 eV per atom on average in the coupling's effect on the formation energy.", "The hull is built from a list of measured and predicted phases of these elements, in the same method. Most of those were relaxed by a learned potential and then loosely by DFT, which in a few left the potential's cell as it was.", "In our tests the cohesive energies of 22 transition metals missed by 0.4 eV per atom on average, and a compound carries its elements' errors in proportion.", "The states at the Fermi level are averaged over about 0.1 eV.", "The formation energy is relative to fcc Ca, fcc Ir and fcc Cu.", "Our list of phases has no other structure of this formula, so none was compared."], "structure": {"cell": {"a": 3.386, "c": 7.224}, "sites": [["Ca", "2g", 0, 0, 0.2332], ["Ir", "1c", 0.5, 0.5, 0], ["Cu", "1d", 0.5, 0.5, 0.5]], "relaxed_in": "r²SCAN", "before_relaxation": {"source": "a guess, made by putting other elements into a known structure and scaling its cell", "space_group": "P4/mmm", "cell": {"a": 3.414, "c": 7.076}, "sites": [["Ca", "2g", 0, 0, 0.2237], ["Ir", "1c", 0.5, 0.5, 0], ["Cu", "1d", 0.5, 0.5, 0.5]]}}, "values": {"formation_energy_eV_per_atom": -0.129, "energy_above_hull_meV_per_atom": 194, "cohesive_energy_eV_per_atom": 3.93, "band_gap_eV": 0.0, "states_at_fermi_level_per_eV_per_atom": 0.27, "unenhanced_sommerfeld_coefficient_mJ_per_K2_per_mol_of_atoms": 0.64, "density_g_per_cm3": 6.74, "volume_Å3_per_atom": 20.7, "magnetic_order": "none", "formation_energy_with_spin_orbit_eV_per_atom": -0.108, "band_gap_with_spin_orbit_eV": 0.0, "states_at_fermi_level_with_spin_orbit_per_eV_per_atom": 0.28, "dimensions_of_bonding": 3, "is_polar": false, "nearest_neighbours_Å": {"Ca–Ir": 2.93, "Ca–Cu": 3.07}, "neighbours": {"Ca": "4 Ir at 2.93 Å, 4 Cu at 3.07 Å and 5 Ca (1 at 3.37 and 4 at 3.39 Å)", "Ir": "8 Ca at 2.93 Å and 4 Ir at 3.39 Å", "Cu": "8 Ca at 3.07 Å and 4 Cu at 3.39 Å"}, "shortest_distances_of_other_pairs_Å": {"Ir–Cu": 3.61}, "lowest_mixture_of_other_formulas": [{"formula": "Ca3Ir", "space_group": "Pnma", "share_of_atoms": 0.4, "formation_energy_eV_per_atom": -0.327, "structure_is_from": "Alexandria"}, {"formula": "CaIrCu", "space_group": "Imma", "share_of_atoms": 0.3, "formation_energy_eV_per_atom": -0.371, "structure_is_from": "Alexandria"}, {"formula": "Ca2IrCu3", "space_group": "R-3m", "share_of_atoms": 0.3, "formation_energy_eV_per_atom": -0.268, "structure_is_from": "Alexandria"}], "energy_above_that_mixture_meV_per_atom": 194}, "notes_on_the_results": {"notes": ["No lower state came from starting with parallel or opposed spins.", "Its electrons could fill whole bands, but these overlap the next by at least 1.30 eV."]}, "run_times": {"relaxation_and_ground_state": ["The learned potential PET-MAD, first guess at the structure, which DFT may not use (4 atoms): 9 s on 4 vCPUs (AMD EPYC).", "Our DFT code, r²SCAN single point, 11 runs: from 5 s (4 atoms, 486 k-points, light settings) to 23 s (8 atoms, 256 k-points, spin-polarised, light settings) on 4 vCPUs (AMD EPYC), summing to 2.2 min.", "Our DFT code, r²SCAN relaxation (4 atoms, 486 k-points, 4 steps): 13 s on 4 vCPUs (AMD EPYC).", "Our DFT code, r²SCAN relaxation (4 atoms, 2,560 k-points, 6 steps): 18 s on 16 vCPUs (AMD EPYC).", "Our DFT code, r²SCAN single point with band energies (4 atoms, 512 k-points, bands at 228 k-points): 12 s on 4 vCPUs (AMD EPYC).", "Our DFT code, r²SCAN single point with density of states (4 atoms, 1,728 k-points): 23 s on 4 vCPUs (AMD EPYC).", "Our DFT code, r²SCAN+SOC single point with density of states (4 atoms, 1,728 k-points): 19 s on 16 vCPUs (AMD EPYC).", "Together these used 23 vCPU-minutes."]}}